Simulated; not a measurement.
{"formula": "FrKAu2", "space_group": "Amm2", "property": "refractive index and optical absorption", "method": {"name": "r²SCAN by independent particles, moved to HSE06's gap, without excitons, local fields, phonons or spin–orbit coupling", "program": "dft", "known_error": "In our test on PbTe, whose gap spin–orbit coupling nearly closes, this method falsely made it a solar cell of 28% efficiency."}, "notes": ["If p, d or f levels of Au form a band edge, spin–orbit coupling mixes them, which can brighten a weak or forbidden transition, though not one that parity forbids, and can shrink the spread between polarisations.", "Coordinates of k are in the reciprocal axes of the conventional cell.", "The remaining notes are on the crystal's structure and ground state.", "Nearly all the compounds of Fr from which the hull is built are copies of like elements' compounds, so a missing competing phase is likelier than usual.", "In an intermetallic compound, boride, carbide or silicide of a transition metal, the gap in r²SCAN can be too wide as well as too narrow.", "With spin–orbit coupling a gap in r²SCAN is usually too narrow, so it needn't be nearer the real one than the gap without."], "caution": "Some of these results are doubtful; see the notes after them.", "values": {"refractive_index_at_long_wavelengths": 3.6, "electronic_permittivity": 12.9, "refractive_index_at_589_nm": 2.64, "refractive_index_at_589_nm_by_polarisation": {"along a": 2.77, "along b": 2.88, "along c": 2.5}, "birefringence_at_long_wavelengths": 1.178, "birefringence_at_589_nm": 0.378, "abbe_number": null, "onset_of_direct_absorption_at_1_per_μm_eV": 0.31, "onset_above_band_gap_eV": 0.23, "onset_of_direct_absorption_at_10_per_μm_eV": 0.95, "direct_absorption_at_589_nm_per_μm": 29, "efficiency_of_an_ideal_solar_cell_0.5_μm_thick_by_direct_absorption_percent": 0.1}, "structure": {"cell": {"a": 4.892, "b": 4.809, "c": 12.781}, "sites": [["Fr", "2a", 0, 0, 0], ["K", "2b", 0.5, 0, 0.2791], ["Au", "2a", 0, 0, 0.7152], ["Au", "2b", 0.5, 0, 0.5959]], "relaxed_in": "r²SCAN", "starting_structure": "a guess, made by putting other elements into another crystal's structure, with its cell estimated from like compounds, by learned potentials and a fit to DFT's volumes"}, "ground_state": {"method": "r²SCAN", "program": "dft", "energy_above_hull_meV_per_atom": 31, "magnetic_order": "none"}, "notes_on_the_results": {"notes": ["Spin–orbit coupling takes much of HSE06's gap, so this spectrum, which lacks it, may be far from the real one.", "Every transition is moved down by 0.02 eV, which makes the least direct gap 0.29 eV, as in HSE06. The band gap in HSE06 is 0.09 eV, and without phonons nothing is absorbed between the two.", "The transition across r²SCAN's least direct gap, at a point near k = (0, 0.4, 0), is weak: its Kane energy 2|p|²/m is 0.99 eV, as a mean over polarisations (0.00 along a, 0.88 along b and 2.1 along c). The first transition at that point whose mean Kane energy is 1 eV or more lies 1.80 eV higher.", "Some polarisation reaches 1 per μm at 0.29 eV, and at 0.41 eV all of them do, a spread of 0.12 eV. By axis, it is first reached at 0.41 eV along a, 0.32 eV along b and 0.29 eV along c.", "Up to 7 eV, the mean ε₂, smoothed by 0.1 eV, has peaks of 6.9 at 1.0 eV, 7.3 at 2.0 eV, 8.2 at 2.9 eV and 6.3 at 3.6 eV.", "Light of 589 nm lies above the direct gap, so the index there is the real part of a complex one, which we haven't tested and which can change fast with the wavelength. The mean index doesn't rise from 656 nm to 486, where it is 2.99 and 2.55, so it has no Abbe number.", "Sunlight (AM1.5G) offers 69.0 mA/cm² above the band gap of 0.09 eV, of which a film 500 nm thick on a mirror, with no reflection at its front, absorbs 68.4 by direct transitions. With only the radiative loss of a perfect absorber with that gap, a film's efficiency would be 0.1%.", "Spin–orbit coupling, which is left out, leaves little or no band gap, and may move the onsets too. A solar cell's efficiency could be far from this one.", "The onsets share the error of HSE06's gap. In our tests on 27 semiconductors to which it gave under 1 eV, HSE06 missed the measured gap by 0.2 eV on average."]}, "run_times": {"this_property": ["HSE06 single point with band energies, 3 runs (4 atoms, 162 k-points): from 32 s (bands at 14 k-points) to 36 s (bands at 5 k-points) on 16 vCPUs (Intel Xeon), summing to 1.7 min.", "r²SCAN single point with independent-particle optics, 2 runs (4 atoms, 200 k-points): 27 s (1 k-point for the optics, 7 empty bands) and 6.7 min (26 empty bands, k·p interpolation between the k-points) on 4 vCPUs (Intel Xeon).", "Together these used 56 vCPU-minutes."]}}